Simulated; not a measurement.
{"formula": "Mg3HgS4", "space_group": "Pmn2_1", "property": "point defect", "of": {"defect": "S on Hg's site"}, "method": {"name": "HSE06 supercell at one k-point, with the atoms held where r²SCAN left them after a search in PBEsol, and corrected for its size", "program": "VASP 6.6.1, with our DFT code for the band gap and the permittivities, and pydefect 0.10.1 for the correction", "known_error": "This sort of defect wasn't checked systematically, but donors' levels deeper than 0.1 eV were 0.3 eV from measured ones on average, and anion vacancies' 0.5 eV."}, "notes": ["Charges from +4 to −2 were calculated, in a supercell of 48 atoms whose images lie 9.6 Å apart. There, at one mean-value k-point, away from Γ, VASP relaxed 28 defect structures with PBEsol, and then, with r²SCAN, the best at each charge that the defect held. A relaxation stops, often at its first step in the second functional, once it is predicted to gain under 4 meV more in the first or 8 meV in the second, and that gain is counted. One that runs out of steps may have up to 50 meV left. The size correction (after Kumagai and Oba) uses a static permittivity of 8.0 to 8.7 by axis.", "VASP then ran HSE06 on six of the defect's structures and on the perfect cell, with the atoms held. Those are the states that were stable in r²SCAN or might become so, and the hybrid hasn't tested any other charge. The valence-band top is the perfect cell's highest level, moved by r²SCAN's step from its k-point to the true top, and the gap of 3.2 eV is HSE06's by our DFT code. These values leave out spin–orbit coupling, which hardly changes the ground state's gap.", "Only the nearest neighbours are listed, so longer bonds may be left out.", "The remaining notes are on the crystal's structure and ground state.", "The gap in r²SCAN is typically 20 to 30% too narrow, by our tests."], "caution": "Some of these results are doubtful; see the notes after them.", "structure": {"cell": {"a": 8.114, "b": 7.025, "c": 6.585}, "sites": [["Mg", "2a", 0, 0.1684, 0], ["Mg", "4b", 0.2501, 0.6662, 0.0005], ["Hg", "2a", 0, 0.8333, 0.4975], ["S", "2a", 0, 0.1791, 0.6277], ["S", "2a", 0, 0.8351, 0.1064], ["S", "4b", 0.2413, 0.3389, 0.1282]], "relaxed_in": "r²SCAN", "starting_structure": "a calculated one from the Alexandria database"}, "values": {"host_band_gap_eV": 3.22, "stable_charges": [3, 2, 1, 0, -1, -2], "transition_levels": [{"charges": "+3/+2", "above_valence_band_eV": 0.03, "below_conduction_band_eV": 3.19}, {"charges": "+2/+1", "above_valence_band_eV": 0.48, "below_conduction_band_eV": 2.74}, {"charges": "+1/0", "above_valence_band_eV": 0.86, "below_conduction_band_eV": 2.36}, {"charges": "0/-1", "above_valence_band_eV": 2.09, "below_conduction_band_eV": 1.13}, {"charges": "-1/-2", "above_valence_band_eV": 2.21, "below_conduction_band_eV": 1.01}]}, "ground_state": {"method": "r²SCAN", "program": "our DFT code", "energy_above_hull_meV_per_atom": 29, "magnetic_order": "none"}, "notes_on_the_results": {"notes": ["As the Fermi level rises through the gap, the defect's charge goes from +3 to +2, then +1, then 0, then −1, then −2. (+3/+2) lies 0.03 eV above the valence-band top and 3.19 eV below the conduction-band bottom. (+2/+1) lies 0.48 eV above the valence-band top and 2.74 eV below the conduction-band bottom. (+1/0) lies 0.86 eV above the valence-band top and 2.36 eV below the conduction-band bottom. (0/−1) lies 2.09 eV above the valence-band top and 1.13 eV below the conduction-band bottom. (−1/−2) lies 2.21 eV above the valence-band top and 1.01 eV below the conduction-band bottom.", "Counting from the valence-band top, the study from r²SCAN's energies, in the same gap, has (+2/+1) at 0.44 eV; (+1/0) at 0.92 eV; (0/−1) at 2.09 eV; (−1/−2) at 2.24 eV.", "At a charge of +3, with one unpaired electron and 76% of the atoms' spin on one S, it has 3 S at 2.10 Å, where Hg had 4 S at 2.57 Å (of which 1 S is now 3.08 Å away). At a charge of +2, it has 4 S at 2.15 to 2.74 Å, where Hg had 4 S at 2.57 Å. At a charge of +1, with one unpaired electron and 85% of the atoms' spin on three S, it has 3 S at 2.20 to 2.57 Å, where Hg had 4 S at 2.57 Å (of which 1 S is now 3.03 Å away), and lies 0.5 Å off the site. At a charge of 0, it has 3 S at 2.36 to 2.41 Å, where Hg had 4 S at 2.57 Å (of which 1 S is now 3.45 Å away), and lies 0.9 Å off the site. At a charge of −1, with one unpaired electron and 59% of the atoms' spin on one S, it has 1 S at 2.11 Å, where Hg had 4 S at 2.57 Å (of which 3 S are now 2.93 to 3.62 Å away), and lies 1.2 Å off the site.", "That near the valence-band top, and at so high a charge, (+3/+2) may not lie in the gap at all, given the error of the correction for the cell's size.", "The charge −1 is stable by only 0.06 eV, which is within this method's error, so it may not be stable at all. In the study in r²SCAN, the last hole at a charge of +3 is bound hardly more deeply, if at all, than one that traps itself in the perfect crystal, which gains 0.28 eV with its self-interaction avoided. So it may belong or pass to the host, and that charge may not be stable. HSE06 often makes so wide a gap too narrow, by a few tenths of an eV or, in the widest, by over 2 eV, so levels may lie further from one edge or both than is given, and one just inside the true gap may be missed."]}, "run_times": {"this_property": ["Our DFT code, r²SCAN single point (16 atoms, 36 k-points): 15 s on 4 vCPUs (AMD EPYC).", "Our DFT code, HSE06 single point (16 atoms, 36 k-points): 96 s on 16 vCPUs (AMD EPYC).", "Our DFT code, r²SCAN single point with band energies (16 atoms, 54 k-points, bands at 4 k-points): 17 s on 4 vCPUs (AMD EPYC).", "Our DFT code, r²SCAN DFPT Γ-point phonons, permittivity and Born charges with their ground state (16 atoms, 48 k-points, further k-points of its own for the field's response): 66 s on 16 vCPUs (AMD EPYC).", "pydefect, finite-size charge corrections, 33 runs: 2 to 3 s each on 4 vCPUs, summing to 68 s.", "Its runs, timed or not, include those on the perfect crystal, and the semilocal search for the defect's structures."]}}